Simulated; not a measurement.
{"formula": "Rb5AuH4", "space_group": "C2/m", "property": "relaxed structure and formation energy", "method": {"name": "r²SCAN+rVV10", "program": "our DFT code"}, "notes": ["A learned potential took the relaxation's first steps, and DFT finished it. No distortion of lower symmetry was looked for, except any that an order of spins or orbitals brings, so the crystal may be unstable against one.", "The values with spin–orbit coupling rest on a further run, with no atom moved. All the others leave it out. In our tests on six compounds, our DFT code and VASP differed by 0.01 eV per atom on average in the coupling's effect on the formation energy.", "The hull is built from a list of measured and predicted phases of these elements, in the same method. Most of those were relaxed by a learned potential and then loosely by DFT, which in a few left the potential's cell as it was.", "In our tests the cohesive energies of 22 transition metals missed by 0.4 eV per atom on average, and a compound carries its elements' errors in proportion.", "The formation energy leaves out zero-point energy, which matters with so much hydrogen.", "A label such as Rb1 counts that element's sites, in the structure's order.", "The formation energy is relative to bcc Rb, fcc Au and H₂ molecules.", "Our list of phases has no other structure of this formula, so none was compared.", "The gap in r²SCAN+rVV10 is typically 20 to 30% too narrow, by our tests."], "values": {"formation_energy_eV_per_atom": -0.232, "energy_above_hull_meV_per_atom": 43, "cohesive_energy_eV_per_atom": 1.96, "band_gap_eV": 2.66, "gap_is_direct": true, "least_direct_gap_eV": 2.66, "density_g_per_cm3": 3.56, "volume_Å3_per_atom": 29.3, "magnetic_order": "none", "formation_energy_with_spin_orbit_eV_per_atom": -0.219, "band_gap_with_spin_orbit_eV": 2.58, "least_direct_gap_with_spin_orbit_eV": 2.58, "dimensions_of_bonding": 3, "is_polar": false, "nearest_neighbours_Å": {"Rb–H": 2.9, "Rb–Au": 3.28}, "neighbours": {"Rb1": "6 H (4 at 3.01 and 2 at 3.04 Å) [RbH₆ octahedron]", "Rb2": "5 H (1 at 2.95, 2 at 3.04 and 2 at 3.08 Å) and 1 Au at 3.28 Å", "Rb3": "4 H (2 at 2.90, 1 at 3.08 and 1 at 3.27 Å) and 2 Au at 3.34 Å (Au–Rb–Au 80°) [RbH₄, with angles of 92, 96, 97 and 166°]", "Au": "6 Rb (2 at 3.28 and 4 at 3.34 Å) [octahedron, angles 80 to 100°]", "H1": "6 Rb (2 at 2.90, 3 at 3.04 and 1 at 3.27 Å)", "H2": "6 Rb (1 at 2.95, 2 at 3.01 and 3 at 3.08 Å)"}, "lowest_mixture_of_other_formulas": [{"formula": "RbH", "space_group": "Fm-3m", "share_of_atoms": 0.8, "formation_energy_eV_per_atom": -0.279, "structure_is_from": "the Materials Project"}, {"formula": "RbAu", "space_group": "Cmcm", "share_of_atoms": 0.2, "formation_energy_eV_per_atom": -0.26, "structure_is_from": "Alexandria"}], "energy_above_that_mixture_meV_per_atom": 43}, "structure": {"cell": {"a": 14.436, "b": 4.307, "c": 10.807, "beta": 119.31}, "sites": [["Rb", "2a", 0, 0, 0], ["Rb", "4i", 0.2072, 0, 0.8194], ["Rb", "4i", 0.386, 0, 0.6202], ["Au", "2c", 0, 0, 0.5], ["H", "4i", 0.2007, 0, 0.2871], ["H", "4i", 0.4036, 0, 0.0961]], "relaxed_in": "r²SCAN+rVV10", "before_relaxation": {"source": "a calculated one from the Alexandria database", "space_group": "C2/m", "cell": {"a": 14.531, "b": 4.345, "c": 11.062, "beta": 118.98}, "sites": [["Rb", "2a", 0, 0, 0], ["Rb", "4i", 0.2077, 0, 0.8197], ["Rb", "4i", 0.3895, 0, 0.6285], ["Au", "2c", 0, 0, 0.5], ["H", "4i", 0.1951, 0, 0.2802], ["H", "4i", 0.4015, 0, 0.0934]]}}, "notes_on_the_results": {"notes": ["The RbAu in the mixture lies 20 meV per atom below a measured form, which is in space group Pm-3m (COD 1517938).", "No moments survive from a start with parallel spins.", "The band gap is direct, at the zone-boundary point k = (0.5, 0.5, −0.5). Here k is in the reciprocal axes of the conventional cell."], "on_the_method": {"known_error": "On compounds with a large volume per atom in our tests, it missed measured formation enthalpies by 0.06 eV per atom and volumes by 1.7% on average. Its competing phases and elements may have used any of our builds. Put on one zero, their energies agreed within 0.13 meV per atom in nine of ten, but about one magnetic run in fifty ended in another state."}}, "run_times": {"relaxation_and_ground_state": ["The learned potential PET-MAD, first guess at the structure, which DFT may not use (10 atoms): 9 s on 4 vCPUs (AMD EPYC).", "Our DFT code, r²SCAN+rVV10 single point, 2 runs (10 atoms): 10 s (20 k-points) and 19 s (36 k-points, spin-polarised) on 4 vCPUs (Intel Xeon).", "Our DFT code, r²SCAN+rVV10 single point (10 atoms, 144 k-points): 10 s on 16 vCPUs (Intel Xeon).", "Our DFT code, r²SCAN+rVV10 relaxation (10 atoms, 36 k-points, 5 steps): 4 s on 16 vCPUs (AMD EPYC).", "Our DFT code, r²SCAN+rVV10 single point with band energies, 2 runs (10 atoms, 36 k-points): 4 s (bands at 41 k-points) and 6 s (bands at 86 k-points) on 16 vCPUs (Intel Xeon).", "Our DFT code, r²SCAN+rVV10 single point with band energies (10 atoms, 36 k-points, bands at 15 k-points): 14 s on 4 vCPUs (Intel Xeon).", "Our DFT code, r²SCAN+rVV10+SOC single point with band energies (10 atoms, 20 k-points, bands at 8 k-points): 3 s on 16 vCPUs (AMD EPYC).", "Together these used 11 vCPU-minutes."]}}